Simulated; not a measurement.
{"material": "amorphous B₅₈Si₁₈Y₁₈Zn₆ oxide", "nominal_atomic_percent": {"B": 22.66, "O": 60.94, "Si": 7.03, "Y": 7.03, "Zn": 2.34}, "how_its_cells_were_made": "The learned potential PET-MAD-S 1.6 cooled 6 melts of about 101 atoms (starting temperature 2900 to 3500 K) at 81 to 96 K/ps, with its pressure corrected to DFT's, to 45% of their starting temperature, and then to 300 K in a few ps. VASP, in r²SCAN+rVV10 without spin, then relaxed each glass's atoms and volume at 0 K. Springs kept the hot anions from pairing. So fast a quench leaves more disorder than a real glass has, and the composition may really crystallise or unmix.", "caution": "Some of these results are doubtful; see the notes after them.", "cells": 6, "density": {"method": "The volume that VASP's r²SCAN+rVV10 gave after the learned potential's quench.", "known_error": "It was 4% from the measured density (root mean square) in 45 oxide glasses and dense films.", "g_per_cm3": 3.04}, "thermal_conductivity": {"method": "Calculated by the harmonic theory of Allen and Feldman, in r²SCAN+rVV10 without spin, by our plane-wave PAW DFT code. That relaxed each cell's atoms again at its volume, to 0.003 eV/Å, and found its force constants by perturbation theory, at 500 eV and Γ. They were interpolated to 4×4×4 wavevectors, with the long-ranged forces of the Born charges. A mode's diffusivity sums its couplings to the others by the heat flux, and we gave that sum's delta function a Gaussian's standard deviation of 1.6 meV, which is four spacings of the lower half of the modes. The modes have Bose–Einstein statistics, and the structure is frozen at every temperature. Anharmonicity, the long free paths of sound waves, any electrons' heat and a film's interfaces are left out.", "known_error": "It usually reads low, and it failed its check on films. For about 55 bulk oxide glasses at room temperature, it gave a median 0.8 of the measured value, and 0.65 to 1.1 for eight in ten. About a quarter of those were measured as diffusivities, which we multiplied by our own heat capacities. For 19 oxide and nitride films the median was 0.8 too, but that range was 0.5 to 1.6, and it predicted the changes between one laboratory's films no better than assuming none. In–Zn and In–Ga–Zn oxides read 0.45 to 0.75, and no oxide of Hf or Zr could be checked. Other temperatures are nearly unchecked, and the cold values can be much lower still, as Si₃N₄'s was at 100 K.", "numerical_tests": "In tests on three to fourteen oxide cells each, other k-points, a higher cutoff or HSE06 moved the value at 300 K by under 2%. Twice the atoms moved Al₂O₃'s by 2%, and SiO₂'s by −1 ± 8%. VASP's force constants, with our own sum, agreed within 3% in two cells.", "cautions": ["Some of these results are doubtful; see the notes after them."], "at_300_k_w_per_m_k": 0.637, "its_standard_error_over_the_cells": 0.02, "by_cell_at_300_k_w_per_m_k": {"1": 0.574, "2": 0.675, "3": 0.712, "4": 0.603, "5": 0.598, "6": 0.659}, "thermal_diffusivity_at_300_k_mm2_per_s": 0.316, "by_temperature_w_per_m_k": {"100 K": 0.356, "150 K": 0.466, "200 K": 0.54, "250 K": 0.594, "300 K": 0.637, "400 K": 0.7, "500 K": 0.744, "600 K": 0.775}, "notes_on_the_results": {"cautions": ["In cells 1, 4 and 5, some interpolated modes away from Γ are imaginary, and are left out."]}}, "minimum_thermal_conductivity": {"method": "Cahill and Pohl's formula, for comparison, with the speeds of sound from Voigt's averages of VASP's r²SCAN+rVV10 elastic constants. For those a learned potential proposed how the ions follow a strain.", "known_error": "For about 75 oxides and nitrides, the value at 300 K was a median 1.0 times the measured one, and 0.7 to 1.6 for eight in ten. Such cells' Young's moduli average about a fifth under the measured ones, so the speeds are probably a tenth low.", "longitudinal_and_transverse_speeds_km_per_s": [5.25, 2.81], "at_300_k_w_per_m_k": 1.0, "at_high_temperature_w_per_m_k": 1.2}, "thermodynamics": {"method": "Our harmonic sums over the same r²SCAN+rVV10 modes of our DFT code, at constant volume.", "known_error": "They weren't checked against measurements. They leave out anharmonicity, expansion, the glass transition and the configurational entropy.", "heat_capacity_j_per_g_k": {"100 K": 0.258, "150 K": 0.387, "200 K": 0.494, "250 K": 0.585, "300 K": 0.662, "400 K": 0.782, "500 K": 0.867, "600 K": 0.927}, "vibrational_entropy_at_300_k_j_per_k_and_mole_of_atoms": 14.6, "zero_point_energy_mev_per_atom": 109.0}, "vibrations": {"method": "Our sums over the same harmonic r²SCAN+rVV10 modes and Allen–Feldman diffusivities of our DFT code, with the cells pooled. A participation ratio is 1 where all atoms share a mode's energy equally.", "known_error": "They weren't checked against measurements. In four cells of various glasses, VASP's wavenumbers agreed within about 5 cm⁻¹ (root mean square). So small a cell describes the lowest band poorly, and overstates a localised mode's participation ratio.", "columns": ["per cent of the modes", "their mean diffusivity in mm²/s", "per cent of the conductivity at 300 K", "their mean participation ratio at Γ", "per cent of the infrared intensity at Γ, by the Born charges of every cell"], "by_wavenumber_per_cm": {"0 to 100": [6.6, 0.67, 23.6, 0.28, 0.3], "100 to 200": [14.0, 0.434, 31.6, 0.33, 1.7], "200 to 300": [12.0, 0.31, 18.1, 0.35, 3.6], "300 to 400": [9.7, 0.234, 9.8, 0.34, 3.5], "400 to 500": [8.3, 0.197, 6.1, 0.33, 3.3], "500 to 600": [7.5, 0.159, 3.7, 0.29, 3.9], "600 to 700": [7.7, 0.121, 2.4, 0.22, 4.1], "700 to 800": [6.1, 0.125, 1.6, 0.21, 4.3], "800 to 900": [3.9, 0.14, 0.9, 0.2, 4.5], "900 to 1000": [4.6, 0.127, 0.7, 0.16, 8.6], "1000 to 1100": [4.6, 0.127, 0.5, 0.14, 9.8], "1100 to 1200": [3.0, 0.118, 0.2, 0.11, 9.3], "1200 to 1300": [3.9, 0.178, 0.3, 0.11, 13.6], "1300 to 1400": [3.4, 0.211, 0.3, 0.12, 13.7], "1400 to 1500": [3.6, 0.272, 0.2, 0.1, 12.1], "1500 to 1600": [1.0, 0.148, 0.0, 0.05, 2.6], "1600 to 1700": [0.1, 0.13, 0.0, 0.04, 0.4], "1900 to 2000": [0.1, 0.059, 0.0, 0.02, 0.3], "2000 to 2100": [0.1, 0.037, 0.0, 0.02, 0.3]}}, "dielectric_response": {"method": "Perturbation theory in r²SCAN+rVV10 by our DFT code, on a shifted 2×2×2 mesh, with the ions' part from the harmonic modes at Γ. One soft mode can dominate that part in a cell, so these are medians over every cell.", "known_error": "These weren't themselves checked against measurements. In 356 oxide cells both constants were a median 2% above those of a method in VASP, whose static constant erred by about 25% against measured oxides. That one was 1.6 to 1.8 times too high for five of nine films with much La or Zr, and only 0.4 to 0.6 of the four highest measured constants, those of Nb₂O₅, SrTa₂O₆, LaLuO₃ and a bismuth borate.", "electronic_dielectric_constant": 2.64, "static_dielectric_constant": 6.71, "mean_born_charges_e": {"B": 2.28, "O": -1.73, "Si": 3.29, "Y": 3.64, "Zn": 2.08}}, "notes_on_the_results": {"caution": ["In these cells, as last relaxed in r²SCAN+rVV10 by our DFT code, boron has only two neighbours within 2 Å at 2 of 137 sites. The learned potential's fast quench often leaves such atoms, which a real glass needn't have. In r²SCAN+rVV10, cells with them typically have a harmonic mode at 1,800 to 2,100 cm⁻¹, which cells without them lack."]}, "run_times": ["r²SCAN+rVV10 relaxation, perturbation theory with a field and Allen–Feldman sums in our DFT code, 6 runs (100 to 102 atoms): 344 to 490 s each on 16 vCPUs (AMD EPYC)."]}